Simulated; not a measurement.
{"formula": "ScNbFe", "space_group": "Amm2", "property": "magnetic ground state among collinear orders", "method": {"name": "r²SCAN", "program": "dft", "known_error": "On metals of V to Ni other than oxides and halides in our tests, it told rightly whether a magnet has a net moment or is an antiferromagnet in 82 of 96, made strong magnets' net moments 14% too large on average, and gave moments to 13 of 22 that have no magnetic order. Its competing phases and elements may have used any of our builds. Put on one zero, their energies agreed within 0.13 meV per atom in nine of ten, but about one magnetic run in fifty ended in another state."}, "notes": ["The moments are spins alone, and a site's is that within a sphere whose radius is about 0.4 of its atom's shortest bond.", "A label such as Sc1 counts that element's sites, in the structure's order.", "The polarisation is averaged over about 0.1 eV.", "Moments that are too large can reverse the polarisation's sign, as they do in iron.", "r²SCAN puts the magnetic metals Cr, Fe and Co too low in energy beside many of their compounds, so one that has been made can seem unstable, most of all where that element is among its competing phases.", "In our tests r²SCAN made most magnetic metals' net moments too large, a few by over half. A weak moment can be several times too large, and even a large one may not be real."], "caution": "Some of these results are doubtful; see the notes after them.", "structure": {"cell": {"a": 8.519, "b": 5.367, "c": 9.151}, "sites": [["Sc", "4c", 0.1996, 0, 0], ["Sc", "4c", 0.3252, 0, 0.3285], ["Nb", "4c", 0.2659, 0, 0.6589], ["Nb", "4d", 0, 0.2436, 0.2633], ["Fe", "2a", 0, 0, 0.506], ["Fe", "2b", 0.5, 0, 0.8399], ["Fe", "4e", 0.5, 0.2301, 0.0705]], "relaxed_in": "r²SCAN", "starting_structure": "a calculated one from the Alexandria database"}, "values": {"magnetic_order": "ferromagnetic", "kind_of_order_is_decided_in_this_method": false, "net_moment_μB_per_formula_unit": 1.12, "magnetisation_T": 0.25, "site_moments_μB": {"Sc1": -0.28, "Sc2": -0.39, "Nb1": -0.47, "Nb2": -0.18, "Fe1": 2.06, "Fe2": 2.38, "Fe3": 2.4}, "spin_polarisation_at_fermi_level_percent": 0, "list_of_orders": [{"order": "parallel spins", "energy_meV_per_magnetic_atom": 0}, {"order": "spins opposed in none of the Fe2–Fe3 pairs at 2.45 Å, none at 2.86 Å and half of the Fe1–Fe3 pairs at 4.54 Å", "energy_meV_per_magnetic_atom": 3.4}, {"order": "spins opposed in none of the Fe2–Fe3 pairs at 2.45 Å, none at 2.86 Å and all of the Fe1–Fe3 pairs at 4.54 Å", "energy_meV_per_magnetic_atom": 16.1}, {"order": "spins opposed in all of the Fe2–Fe3 pairs at 2.45 Å, none at 2.86 Å and all of the Fe1–Fe3 pairs at 4.54 Å", "energy_meV_per_magnetic_atom": 40}]}, "ground_state": {"method": "r²SCAN", "program": "dft", "energy_above_hull_meV_per_atom": 144}, "notes_on_the_results": {"notes": ["By their coarse meshes of k-points, the list's energies can be several meV off.", "The magnetic order is undecided, since the lowest states are too close to rank with confidence. One of them has opposed spins and no net moment, and the values are for another. The opposed moments on Sc and Nb are too small to count in the order's name, and over 0.5 μB they would make it ferrimagnetic.", "This is the lowest state found from 22 collinear starts. The list's distances and energies, per Fe, are from rougher runs with fewer k-points, on the structure relaxed from parallel spins. With the two compared states relaxed and with the full k-points, the best other state lies 0.6 meV per Fe higher. The list leaves out further states, from +23 up."]}}